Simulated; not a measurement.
{"formula": "CuAlS2", "space_group": "I-42d", "property": "core-level shift in X-ray photoemission", "of": {"line": "S 2p", "reference": "2H-TaS₂, in space group 194"}, "method": {"name": "r²SCAN without spin–orbit coupling, with a core electron taken out of one atom in a supercell of 64 atoms, and the valence electrons relaxed (ΔSCF). Our own script subtracts the reference crystal's result", "program": "VASP 6.6.1, with our DFT code and pydefect 0.10.1 for a charged supercell's images", "known_error": "In our tests on 31 lines of mostly covalent crystals with a gap and no oxygen or halogen, it missed the measured shifts by 0.3 eV on average, usually too high, and by about 0.9 in diamond, AlN and ZnS, while in ionic oxides most shifts were about 1 eV too high."}, "notes": ["The hole leaves the supercell charged. The screening part includes a correction of +0.33 eV for its periodic images, with the electrons' permittivity of 5.9 to 6.0 that our DFT code gives in r²SCAN.", "Counted from the valence band's top, as the known error's measurements of such crystals are too, a shift tells as much of that top as of the atom's charge. Counted from the Fermi level, as most spectra are, the line would lie higher by up to that top's real distance from the conduction band. The top is r²SCAN's, whose error differs between kinds of state, so a small shift between two crystals with unlike tops may be the functional's.", "A positive shift is a higher binding energy than the reference's. The initial-state part is from the level's depth in the ground state, and the screening part is positive where the hole is screened less well than in the reference. Satellites, vibrations and surfaces are left out.", "The level's depth is from the crystal's own cell, and the screening part from two runs of the supercell with the same settings, with the hole and without. There the hole's atom is a species of its own, and the others may have softer PAW files.", "The reference was calculated at its measured structure.", "The remaining notes are on the crystal's structure and ground state.", "r²SCAN puts Cu's and Ag's filled d levels too high, so such a compound's gap is typically 0.6 to 1.1 eV too narrow, and can close."], "values": {"binding_energy_from_the_valence_band_top_eV": 162.28, "binding_energy_shift_eV": 1.47, "initial_state_part_eV": 0.56, "screening_part_eV": 0.91, "counted_from": "the valence band's top", "reference_counted_from": "the Fermi level"}, "structure": {"cell": {"a": 5.295, "c": 10.475}, "sites": [["Cu", "4a", 0, 0, 0], ["Al", "4b", 0, 0, 0.5], ["S", "8d", 0.2569, 0.25, 0.125]], "relaxed_in": "r²SCAN", "starting_structure": "a measured one from the Crystallography Open Database"}, "ground_state": {"method": "r²SCAN", "program": "our DFT code", "energy_above_hull_meV_per_atom": 0, "magnetic_order": "none"}, "run_times": {"this_property": ["Our DFT code, r²SCAN DFPT permittivity and Born charges with their ground state (8 atoms, 147 k-points, 147-point k-mesh for the density and further k-points of its own for the field's response): 8 s on 16 vCPUs (AMD EPYC).", "pydefect, image-charge correction: 1 s on 4 vCPUs (AMD EPYC).", "Its runs, timed or not, include those on its reference."]}}